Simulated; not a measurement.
{"formula": "LaNiO3", "space_group": "Pm-3m", "property": "optical response and colour of a metal", "method": {"name": "r²SCAN+U (U = 2.4 eV on Ni)", "program": "dft", "known_error": "In our tests on 21 metals, its reflectance near 633 nm missed the measured one by 4 percentage points in the median, but by 19 to 28 in copper, TiN and AuAl₂, and in an earlier test by 38 in VN."}, "notes": ["The spectrum is that of independent particles, without local fields or spin–orbit coupling. The free electrons' damping isn't calculated, but taken as 0.1 eV. The transitions between bands are smeared by 0.1 eV, and their lifetimes, which would smooth peaks and dips, are left out.", "A reflectance is a flat surface's at normal incidence, and the colour is that of its mirror reflection in daylight. They and ε are means over polarisations. The film is free-standing and has that mean ε, and the sunlight is AM1.5G. The sphere is far smaller than the wavelength, and a value for a range is a mean over photon energy. The dip is the lowest clear local minimum from 390 to 750 nm, and its place is only rough.", "These are the figures of the magnetic order that is given, and can change much with that order. The plasma energy and colour can be far off if the moments are false. r²SCAN+U misplaces the f levels of La, so the transitions from or to them are unreliable.", "The lowest plasmon is taken as the first energy at which ε₁ rises through zero with an ε₂ under 2, or under 5 if that zero is sharp. The strongest peak of energy loss can lie far higher. Over 8 eV ε₁ often grazes zero, so the plasmon can be many eV wide, and another zero could have counted. Its energy hasn't been tested against measurement.", "The remaining notes are on the crystal's structure and ground state.", "r²SCAN+U can choose the wrong magnetic order, or give one to a crystal that really has none."], "caution": "The crystal's structure or ground state is in some doubt; see the notes after the results.", "values": {"unscreened_plasma_energy_of_free_electrons_eV": 3.45, "lowest_plasmon_eV": 10.31, "interband_onset_eV": null, "reflectance_percent": {"450 nm": 18, "550 nm": 12, "633 nm": 13, "650 nm": 14}, "permittivity_at_633_nm": {"ε1": 1.6, "ε2": 2.5}, "dip_in_reflectance": {"wavelength_nm": 540, "reflectance_percent": 12}, "interband_ε2": {"0.5 eV": 3.7, "0.75 eV": 4.4, "1 eV": 5.6, "1.25 eV": 6.8, "1.5 eV": 3.8, "2 eV": 2.3, "3 eV": 2.8, "5 eV": 1.2}, "colour_CIELAB": {"L*": 42, "a*": 5, "b*": -9, "C*": 11}, "sunlight_absorbed_by_an_opaque_piece_percent": 68, "daylight_through_a_10_nm_film_percent": 78, "absorption_of_a_small_sphere_in_water_um2_per_um3": {"400 to 700 nm": 15, "700 to 1350 nm": 23}, "mean_interband_ε2_from_800_to_2500_nm": 5.1}, "structure": {"cell": {"a": 3.83}, "sites": [["La", "1a", 0, 0, 0], ["Ni", "1b", 0.5, 0.5, 0.5], ["O", "3c", 0, 0.5, 0.5]], "relaxed_in": "r²SCAN+U (U = 2.4 eV on Ni)", "starting_structure": "a calculated one from the Open Quantum Materials Database"}, "ground_state": {"method": "r²SCAN+U", "program": "dft", "energy_above_hull_meV_per_atom": 21, "magnetic_order": "ferromagnetic"}, "notes_on_the_results": {"notes": ["The mean ε₁ first rises through zero at 1.70 eV, but with an ε₂ of 2.9 that is too damped to count as a plasmon. With such a loss a zero counts only if its width is under a fifth of its energy, and this one's width is 0.74 eV. The lowest zero that is sharp, or has little loss, is the plasmon at 10.31 eV.", "Up to 8 eV, the mean ε₂ of the transitions between bands has 5 peaks, of which the lowest in energy and the most prominent are 7.0 at 1.2 eV, 3.6 at 3.6 eV, 7.4 at 5.9 eV and 7.1 at 7.6 eV. It is already over 1 at 0.3 eV, the lowest energy that is looked at, so no onset is given. But it falls under 1 higher up. Counting only energies below 5 eV, it stays there longest from 4.14 eV, and that stretch ends at 4.96 eV. A clear window, in which it stays under 1 just above the plasmon, is looked for only where the plasmon lies under 5 eV.", "Between 0.5 and 5 eV, a small sphere of it in water absorbs with its most prominent peak at 1.52 eV, where its cross-section for each volume is 34 μm² per μm³ and ε is −1.7 + 3.9i. The sphere's plasmon needs ε₁ near −3.5 and a small ε₂.", "The remaining notes are on the crystal's structure and ground state.", "The crystal lies 21 meV per atom above another structure of this formula, a measured one (COD 1000308) in space group R-3c.", "The Ni ions lie on a symmetry axis and, by a rough count from the net moment, may have their d level partly filled, and no run started from a Jahn–Teller distortion that alternates from ion to ion. So r²SCAN+U could have missed a gap that needs such a distortion, or an order of the orbitals or charges.", "The crystal comes out as a metal with its U, which suits insulators: a U favours moments, and an order of charges or orbitals that would open a gap can be missed."]}, "run_times": {"this_property": ["r²SCAN+U single point with independent-particle optics (5 atoms, 1,458 k-points, 62 bands, k·p interpolation between the k-points, spin-polarised): 47 s on 4 vCPUs (AMD EPYC)."]}}